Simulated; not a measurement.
{"material": "amorphous La₀.₈Be₀.₂O₁.₄ on 4H-SiC", "family": "amorphous insulators on GaN and silicon carbide", "design": {"channel": "4H-SiC", "host": "La", "guest": "Be", "share": 0.2, "nitrogen": 0}, "what": "one cell of amorphous La₀.₈Be₀.₂O₁.₄", "formula": "Be8La32O56", "method": "Quenched from the melt with the learned potential PET-MAD, which also gave the vibrations, and relaxed with its cell in r²SCAN (our DFT code). The gap with vibrations is from one snapshot, so its difference from the gap at rest is noisy. A gap is at Γ. It passes over one filled level for every 20 anions, and up to as many empty ones that are spread over fewer than ten atoms. The optical permittivity is from r²SCAN in VASP.", "check_against_measurements": {"summary": "Barriers for holes were compared with 18 photoemission values from three groups, mostly of simple oxides on GaN. A change of insulator within one group's values was 0.63 eV off, against 1.03 eV for predicting no change, but among the metal oxides alone it was hardly better than predicting no change. Barriers for electrons failed the same check (1.6 eV off, no better than no change), and oxynitrides, the interface's own dipole and the other properties are unchecked.", "properties": {"barrier for holes": {"bar": "missed, with an error in a change of 0.63 eV, where 0.5 was allowed and predicting no change gives 1.03", "least_change_taken_as_resolved": "0.65 eV"}}, "failed": {"barrier for electrons": "an error in a change of 1.63 eV, against a bar of 0.50 and 1.60 for predicting no change"}}, "known_limit": "Against 12 measured cases on GaN and SiC, ten of this method's conduction edges were within about 0.8 eV, as often high as low. MgO's was about 3 eV too low, and that of an oxide of Al and Ti 1.5 eV too high. So a change in the barrier for electrons between insulators was no better than predicting none.", "caveats": ["By our own rule, a cell is partly crystallised if its cations' strongest Bragg peak is over half a perfect crystal's. Glassy ones have 0.15 to 0.4 of it, and some lie between.", "The hybrid's gaps of these glasses can miss those of real films by about 2 eV either way. Silica's is 9.9 eV against a measured 8.9 (Afanas'ev and Stesmans, 2000), and MgO's barriers on GaN are 2.3 eV for holes and 0.1 for electrons, against a measured 1.2 and 2.8 (Supardan and colleagues, 2019)."], "quench_ps": 13.8, "partly_crystallised": false, "density_g_cm3": 5.912, "optical_permittivity_zz": 4.117, "gap_ev": {"r2scan": 3.994, "hse06": 4.995, "dielectric_dependent_pbe0": 5.676, "dielectric_dependent_pbe0_with_vibrations": 5.129}, "cations": {"Be": {"anions_around": 3.5, "median_bond_angstrom": 1.614}, "La": {"anions_around": 6.562, "median_bond_angstrom": 2.477}}, "largest_force_left_ev_angstrom": 0.056, "structure_from_learned_potential": {"lattice_angstrom": [[11.469, 0.0, 0.0], [0.0, 11.469, 0.0], [0.0, 0.0, 11.469]], "sites_fractional": [["O", 0.7273, 0.2445, 0.2927], ["La", 0.0255, 0.1797, 0.5251], ["O", 0.239, 0.2759, 0.1983], ["La", 0.314, 0.3786, 0.3722], ["La", 0.6064, 0.8667, 0.5282], ["O", 0.7999, 0.8787, 0.4539], ["O", 0.6936, 0.3411, 0.7028], ["La", 0.4526, 0.706, 0.3047], ["O", 0.5898, 0.0291, 0.9435], ["O", 0.76, 0.9691, 0.1613], ["O", 0.5411, 0.9092, 0.3123], ["O", 0.3306, 0.5393, 0.117], ["O", 0.8039, 0.4683, 0.3308], ["La", 0.3733, 0.7905, 0.7213], ["Be", 0.2915, 0.155, 0.1401], ["La", 0.0587, 0.6458, 0.8435], ["O", 0.583, 0.6584, 0.1397], ["La", 0.7497, 0.1489, 0.0564], ["La", 0.9105, 0.8564, 0.0488], ["La", 0.0873, 0.9059, 0.3261], ["O", 0.2198, 0.0438, 0.201], ["O", 0.6051, 0.4794, 0.5243], ["La", 0.01, 0.1743, 0.8474], ["La", 0.8316, 0.6832, 0.3724], ["La", 0.584, 0.8803, 0.1038], ["O", 0.1708, 0.1821, 0.6958], ["O", 0.5865, 0.5441, 0.8653], ["O", 0.4306, 0.1304, 0.1606], ["O", 0.973, 0.0701, 0.3434], ["O", 0.8103, 0.332, 0.0875], ["O", 0.3992, 0.2024, 0.4607], ["O", 0.8364, 0.2782, 0.4876], ["La", 0.4481, 0.1805, 0.9201], ["Be", 0.8384, 0.3256, 0.3519], ["O", 0.4558, 0.2471, 0.7337], ["La", 0.7091, 0.7105, 0.7964], ["O", 0.5662, 0.2858, 0.06], ["O", 0.7202, 0.9034, 0.6979], ["La", 0.0506, 0.1774, 0.1704], ["La", 0.6543, 0.4347, 0.1964], ["O", 0.3228, 0.4674, 0.5756], ["O", 0.0733, 0.5265, 0.3126], ["O", 0.8047, 0.1955, 0.8722], ["O", 0.1106, 0.8409, 0.1125], ["La", 0.1671, 0.633, 0.496], ["La", 0.8519, 0.4523, 0.6167], ["O", 0.2094, 0.7982, 0.6093], ["O", 0.7652, 0.5477, 0.0597], ["La", 0.2568, 0.9223, 0.0149], ["La", 0.9402, 0.4812, 0.1423], ["La", 0.495, 0.4543, 0.6978], ["O", 0.0477, 0.31, 0.0042], ["O", 0.7307, 0.7707, 0.0039], ["La", 0.731, 0.1248, 0.6994], ["O", 0.9382, 0.8006, 0.8322], ["Be", 0.4948, 0.2479, 0.1719], ["La", 0.6052, 0.2851, 0.4627], ["O", 0.3178, 0.4641, 0.8504], ["Be", 0.6979, 0.6586, 0.0678], ["O", 0.9792, 0.3178, 0.7046], ["La", 0.426, 0.6321, 0.9721], ["Be", 0.0507, 0.4055, 0.3652], ["O", 0.9263, 0.7114, 0.1975], ["O", 0.2635, 0.1543, 0.9983], ["La", 0.748, 0.4085, 0.8967], ["Be", 0.2611, 0.8834, 0.5094], ["La", 0.9176, 0.86, 0.6271], ["Be", 0.6309, 0.616, 0.5388], ["La", 0.3432, 0.1066, 0.6327], ["La", 0.1806, 0.6574, 0.1865], ["O", 0.3983, 0.9179, 0.5494], ["O", 0.2565, 0.7496, 0.8872], ["O", 0.7714, 0.6506, 0.5889], ["O", 0.309, 0.581, 0.3533], ["La", 0.2296, 0.3902, 0.0201], ["O", 0.6394, 0.087, 0.5157], ["O", 0.8566, 0.5479, 0.8113], ["La", 0.1836, 0.3908, 0.6914], ["O", 0.0094, 0.7607, 0.4551], ["O", 0.5208, 0.8092, 0.8864], ["O", 0.9558, 0.0635, 0.0266], ["O", 0.1939, 0.0102, 0.4802], ["Be", 0.517, 0.9414, 0.8686], ["O", 0.1197, 0.3619, 0.4727], ["O", 0.4031, 0.9902, 0.812], ["O", 0.3781, 0.8038, 0.1186], ["O", 0.9713, 0.3202, 0.297], ["La", 0.3783, 0.0289, 0.3417], ["O", 0.0959, 0.5587, 0.0294], ["O", 0.4957, 0.332, 0.2777], ["La", 0.7701, 0.0473, 0.3511], ["O", 0.5423, 0.6839, 0.6428], ["O", 0.9229, 0.0619, 0.6631], ["O", 0.2678, 0.8199, 0.3753], ["O", 0.6202, 0.6885, 0.417], ["O", 0.0709, 0.5601, 0.6631]]}, "structure_after_r2scan": {"lattice_angstrom": [[11.723, -0.202, -0.119], [-0.202, 11.332, -0.529], [-0.119, -0.529, 11.475]], "sites_fractional": [["O", 0.736, 0.2431, 0.2742], ["La", 0.0286, 0.2023, 0.5444], ["O", 0.2396, 0.2714, 0.224], ["La", 0.3295, 0.3669, 0.4064], ["La", 0.6021, 0.8655, 0.5069], ["O", 0.8001, 0.8794, 0.4415], ["O", 0.7055, 0.3487, 0.6805], ["La", 0.4326, 0.6799, 0.3021], ["O", 0.5797, 0.0358, 0.9507], ["O", 0.7494, 0.9849, 0.158], ["O", 0.5235, 0.8841, 0.3003], ["O", 0.328, 0.5677, 0.1395], ["O", 0.8056, 0.4638, 0.3586], ["La", 0.3788, 0.7726, 0.6998], ["Be", 0.2905, 0.1561, 0.1502], ["La", 0.0372, 0.6585, 0.842], ["O", 0.5734, 0.6492, 0.1279], ["La", 0.7397, 0.1623, 0.0588], ["La", 0.9041, 0.869, 0.0434], ["La", 0.0664, 0.8988, 0.3819], ["O", 0.2164, 0.0328, 0.1846], ["O", 0.5759, 0.4688, 0.5202], ["La", 0.0008, 0.1807, 0.8499], ["La", 0.8197, 0.6771, 0.3699], ["La", 0.5731, 0.8811, 0.0989], ["O", 0.1717, 0.1953, 0.7174], ["O", 0.5935, 0.5396, 0.8622], ["O", 0.4247, 0.1307, 0.1674], ["O", 0.9885, 0.0786, 0.3551], ["O", 0.7838, 0.3728, 0.073], ["O", 0.4215, 0.1838, 0.4548], ["O", 0.8509, 0.2738, 0.4746], ["La", 0.4395, 0.2007, 0.926], ["Be", 0.8455, 0.3272, 0.3463], ["O", 0.5109, 0.2175, 0.7403], ["La", 0.6955, 0.7207, 0.793], ["O", 0.5615, 0.2864, 0.0751], ["O", 0.7045, 0.9103, 0.6902], ["La", 0.0555, 0.1619, 0.1789], ["La", 0.6536, 0.4511, 0.2077], ["O", 0.3302, 0.3566, 0.6167], ["O", 0.0894, 0.5272, 0.2898], ["O", 0.7994, 0.2057, 0.8715], ["O", 0.1094, 0.8182, 0.9845], ["La", 0.1506, 0.6234, 0.4898], ["La", 0.8679, 0.4662, 0.6051], ["O", 0.2121, 0.8059, 0.5936], ["O", 0.7941, 0.6135, 0.1571], ["La", 0.2596, 0.9484, 0.989], ["La", 0.9505, 0.4762, 0.1366], ["La", 0.5081, 0.4296, 0.6975], ["O", 0.0422, 0.3093, 0.028], ["O", 0.7229, 0.766, 0.0081], ["La", 0.7039, 0.126, 0.7031], ["O", 0.9033, 0.8095, 0.8268], ["Be", 0.4944, 0.2488, 0.1828], ["La", 0.6193, 0.2796, 0.451], ["O", 0.3471, 0.3975, 0.9033], ["Be", 0.6996, 0.6701, 0.0914], ["O", 0.9838, 0.3344, 0.7211], ["La", 0.4255, 0.6117, 0.9642], ["Be", 0.0628, 0.4088, 0.3464], ["O", 0.9992, 0.7998, 0.21], ["O", 0.2589, 0.1652, 0.0113], ["La", 0.7551, 0.4134, 0.877], ["Be", 0.2736, 0.8815, 0.5038], ["La", 0.8946, 0.8663, 0.6361], ["Be", 0.6196, 0.6078, 0.5306], ["La", 0.342, 0.1238, 0.6317], ["La", 0.1745, 0.7127, 0.1485], ["O", 0.4062, 0.9108, 0.536], ["O", 0.2985, 0.6181, 0.7961], ["O", 0.7605, 0.6438, 0.5808], ["O", 0.3357, 0.5721, 0.4331], ["La", 0.2272, 0.393, 0.0649], ["O", 0.6526, 0.0827, 0.5034], ["O", 0.8541, 0.5627, 0.8106], ["La", 0.1935, 0.4145, 0.7373], ["O", 0.9859, 0.7407, 0.4781], ["O", 0.5099, 0.8099, 0.879], ["O", 0.9449, 0.0673, 0.0229], ["O", 0.2171, 0.0151, 0.4844], ["Be", 0.5029, 0.9462, 0.8714], ["O", 0.1194, 0.3828, 0.463], ["O", 0.3879, 0.9884, 0.8193], ["O", 0.3563, 0.8131, 0.0869], ["O", 0.9689, 0.3263, 0.28], ["La", 0.3698, 0.0112, 0.3298], ["O", 0.0936, 0.5604, 0.0125], ["O", 0.5006, 0.3433, 0.288], ["La", 0.7902, 0.056, 0.3545], ["O", 0.5454, 0.6875, 0.6313], ["O", 0.9214, 0.0704, 0.6587], ["O", 0.2524, 0.8076, 0.3552], ["O", 0.6135, 0.664, 0.4015], ["O", 0.0633, 0.5626, 0.6601]]}, "run_times": ["r²SCAN and HSE06 on the channel's crystal in our DFT code (8 atoms): 8 s on 16 vCPUs (Intel Xeon).", "melt, quench and vibrations of the glass with PET-MAD, 6 runs (96 atoms): 1,559 to 2,398 s each on 4 vCPUs (AMD EPYC).", "r²SCAN relaxation of the glass in our DFT code, 6 runs (96 atoms): 263 to 1,312 s each on 16 vCPUs (Intel Xeon).", "levels of the glass in our DFT code, once with HSE06 and twice with dielectric-dependent PBE0, 6 runs (96 atoms): 370 to 572 s each on 16 vCPUs (Intel Xeon).", "melt and quench of the insulator on the channel with PET-MAD, 10 runs (276 atoms): 1,299 to 2,376 s each on 16 vCPUs (AMD EPYC).", "r²SCAN relaxation of the stack in our DFT code, 10 runs (372 atoms): 237 to 580 s each on 16 vCPUs (Intel Xeon)."]}